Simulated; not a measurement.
{"formula": "HfFeRh4Zn2", "space_group": "P4/mmm", "property": "relaxed structure and formation energy", "method": {"name": "r²SCAN", "program": "dft", "known_error": "On magnetic metals in our tests, it missed measured formation enthalpies by 0.08 eV per atom and volumes by 2% on average. Its competing phases and elements may have used one too. Put on one zero, their energies agreed within 0.13 meV per atom in nine of ten, but about one magnetic run in fifty ended in another state."}, "notes": ["A learned potential took the relaxation's first steps, and DFT finished it. No distortion of lower symmetry was looked for, except any that an order of spins or orbitals brings, so the crystal may be unstable against one.", "The values with spin–orbit coupling rest on a further run, with no atom moved and the spins started along c. All the others leave it out.", "The hull is built from a list of measured and predicted phases of these elements, in the same method. Most of those were relaxed by a learned potential and then loosely by DFT, which in a few left the potential's cell as it was.", "In our tests the cohesive energies of 22 transition metals missed by 0.4 eV per atom on average, and a compound carries its elements' errors in proportion.", "The states at the Fermi level are averaged over about 0.1 eV.", "A label such as Zn1 counts that element's sites, in the structure's order.", "Our list of phases has no other structure of this formula, so none was compared.", "r²SCAN puts the magnetic metals Cr, Fe and Co too low in energy beside many of their compounds, so one that has been made can seem unstable, most of all where that element is among its competing phases. In our tests, the formation energies of CoSb, Co₂P, Zr₂Co, HfCo₂, FeGe, FeSi and Cr₃Si lay about 0.1 to 0.2 eV per atom above measured ones, but those of Pt's alloys with Cr or Fe (CrPt₃, FePt, FePt₃ and Fe₃Pt) lay about as far below.", "r²SCAN can give a metal moments that are too large, or that the real one lacks, and can choose the wrong order."], "structure": {"cell": {"a": 4.301, "c": 6.125}, "sites": [["Hf", "1a", 0, 0, 0], ["Fe", "1d", 0.5, 0.5, 0.5], ["Rh", "4i", 0, 0.5, 0.2616], ["Zn", "1b", 0, 0, 0.5], ["Zn", "1c", 0.5, 0.5, 0]], "relaxed_in": "r²SCAN", "before_relaxation": {"source": "a calculated one from the Open Quantum Materials Database", "space_group": "P4/mmm", "cell": {"a": 4.364, "c": 6.033}, "sites": [["Hf", "1a", 0, 0, 0], ["Fe", "1d", 0.5, 0.5, 0.5], ["Rh", "4i", 0, 0.5, 0.265], ["Zn", "1b", 0, 0, 0.5], ["Zn", "1c", 0.5, 0.5, 0]]}}, "values": {"formation_energy_eV_per_atom": -0.656, "energy_above_hull_meV_per_atom": 0, "cohesive_energy_eV_per_atom": 5.12, "band_gap_eV": 0.0, "states_at_fermi_level_per_eV_per_atom": 0.17, "unenhanced_sommerfeld_coefficient_mJ_per_K2_per_mol_of_atoms": 0.39, "density_g_per_cm3": 11.38, "volume_Å3_per_atom": 14.16, "magnetic_order": "ferromagnetic", "kind_of_order_is_decided_in_this_method": true, "net_moment_μB_per_formula_unit": 4.35, "formation_energy_with_spin_orbit_eV_per_atom": -0.656, "band_gap_with_spin_orbit_eV": 0.0, "states_at_fermi_level_with_spin_orbit_per_eV_per_atom": 0.17, "dimensions_of_bonding": 3, "is_polar": false, "nearest_neighbours_Å": {"Fe–Rh": 2.6, "Rh–Zn": 2.6, "Hf–Rh": 2.68}, "neighbours": {"Hf": "8 Rh at 2.68 Å and 6 Zn (4 at 3.04 and 2 at 3.06 Å)", "Fe": "8 Rh at 2.60 Å and 6 Zn (4 at 3.04 and 2 at 3.06 Å)", "Rh": "2 Fe at 2.60 Å, 4 Zn (2 at 2.60 and 2 at 2.68 Å), 2 Hf at 2.68 Å and 5 Rh (1 at 2.92 and 4 at 3.04 Å)", "Zn1": "8 Rh at 2.60 Å, 4 Fe at 3.04 Å and 2 Hf at 3.06 Å", "Zn2": "8 Rh at 2.68 Å, 4 Hf at 3.04 Å and 2 Fe at 3.06 Å"}, "lowest_mixture_of_other_formulas": [{"formula": "Fe3Rh4Zn", "space_group": "R-3m", "share_of_atoms": 0.333, "formation_energy_eV_per_atom": -0.339, "structure_is_by_analogy": true}, {"formula": "HfRh2Zn", "space_group": "Fm-3m", "share_of_atoms": 0.333, "formation_energy_eV_per_atom": -0.9, "structure_is_from": "the Materials Project"}, {"formula": "HfRh4Zn3", "space_group": "P4/mmm", "share_of_atoms": 0.333, "formation_energy_eV_per_atom": -0.709, "structure_is_from": "OQMD"}], "energy_above_that_mixture_meV_per_atom": -7}, "notes_on_the_results": {"notes": ["The formation energy is relative to hcp Hf, ferromagnetic bcc Fe, fcc Rh and hcp Zn.", "Its electrons could fill whole bands, but these overlap the next by at least 1.34 eV."]}, "run_times": {"relaxation_and_ground_state": ["The learned potential PET-OMat, first guess at the structure, which DFT may not use (8 atoms): 10 s on 4 vCPUs (AMD EPYC).", "r²SCAN single point, 10 runs: from 10 s (8 atoms, 72 k-points, spin-polarised) to 32 s (16 atoms, 200 k-points, spin-polarised, light settings) on 4 vCPUs (AMD EPYC), summing to 3.3 min.", "r²SCAN single point, 4 runs (spin-polarised): from 15 s (16 atoms, 250 k-points, light settings) to 25 s (32 atoms, 98 k-points, light settings) on 16 vCPUs (AMD EPYC), summing to 77 s.", "r²SCAN relaxation (8 atoms, 360 k-points, spin-polarised, 4 steps): 11 s on 16 vCPUs (AMD EPYC).", "r²SCAN single point (8 atoms, 392 k-points, spin-polarised, light settings): 28 s on 4 vCPUs (AMD EPYC).", "r²SCAN single point with band energies (8 atoms, 768 k-points, bands at 193 k-points, spin-polarised): 16 s on 16 vCPUs (AMD EPYC).", "r²SCAN single point with density of states (8 atoms, 245 k-points, 1,960-point k-mesh for the density of states, spin-polarised): 13 s on 16 vCPUs (AMD EPYC).", "r²SCAN+SOC single point with density of states (8 atoms, 245 k-points, 1,960-point k-mesh for the density of states): 1.8 min on 16 vCPUs (AMD EPYC).", "Together these used 75 vCPU-minutes."]}}